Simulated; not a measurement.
{"formula": "Ba6Te3SeS2", "space_group": "C2/m", "property": "doping limits", "method": {"name": "r²SCAN+rVV10 supercells of the charged native defects, at one k-point, corrected for their size, and set against HSE06's band edges", "program": "VASP 6.6.1, with our DFT code for the band edges and the permittivity, and pydefect 0.10.1 for the correction", "known_error": "Where two crystals' limits differed by 0.75 eV or more, the one with the lower value had reached the higher measured carrier density in 26 of 26 p-type pairs, mostly against three oxides, and 36 of 47 n-type ones, and in wide gaps the limits can be too hopeful by 0.7 eV or more."}, "notes": ["A limit is the Fermi level at which the first of these native defects costs nothing, and says nothing of whether a dopant dissolves or is shallow.", "The remaining notes are on the crystal's structure and ground state.", "The gap in r²SCAN+rVV10 is typically 20 to 30% too narrow, by our tests.", "With spin–orbit coupling a gap in r²SCAN+rVV10 is usually too narrow, so it needn't be nearer the real one than the gap without."], "caution": "Some of these results are doubtful; see the notes after them.", "structure": {"cell": {"a": 8.233, "b": 14.259, "c": 8.277, "beta": 109.37}, "sites": [["Ba", "4i", 0.2376, 0, 0.729], ["Ba", "8j", 0.246, 0.3306, 0.73], ["Te", "2a", 0, 0, 0], ["Te", "4g", 0, 0.3351, 0], ["Se", "2d", 0, 0.5, 0.5], ["S", "4h", 0, 0.167, 0.5]], "relaxed_in": "r²SCAN+rVV10", "starting_structure": "a calculated one from the Alexandria database"}, "values": {"host_band_gap_eV": 2.35, "p_type_limit_above_valence_band_eV": -0.29, "n_type_limit_below_conduction_band_eV": -1.37, "growth_for_these_limits": "the best for each doping"}, "ground_state": {"method": "r²SCAN+rVV10", "program": "our DFT code", "energy_above_hull_meV_per_atom": 26, "magnetic_order": "none"}, "notes_on_the_results": {"notes": ["The limits are from vacancies of Ba, Te, Se and S; interstitial Ba, Te, Se and S; the antisites S on Ba, Se on Ba, Te on Ba, Ba on S, Ba on Se and Ba on Te. Net charges are in brackets, with any spin. With its electrons paired, each is taken at its usual charges, or, if it has none, at growing charges of both signs, up to one that is too great for it, and beyond 4 only as far as its ions' full charges lead. Unpaired electrons are tried where one of those states has a level for them. A listed state needn't be the defect's stable one anywhere in the gap, and at a high charge may include carriers that the host traps beside it. The supercell has 48 atoms, and its images lie 12.6 Å apart. There, at one mean-value k-point, away from Γ, VASP relaxed 145 defect structures with PBEsol, and then, with r²SCAN+rVV10, each defect's best at each charge that it held. A relaxation stops, often at its first step in the second functional, once it is predicted to gain under 4 meV more in the first or 8 meV in the second, and that gain is counted. One that runs out of steps may have up to 50 meV left. The size correction (after Kumagai and Oba) uses a static permittivity of 12.1 to 12.3 by axis.", "Aligned by the mean electrostatic potential, HSE06's valence-band top lies 0.28 eV below r²SCAN+rVV10's, and its conduction-band bottom 0.24 eV above r²SCAN+rVV10's, whose gap is 1.83 eV with the supercell's settings. These values leave out spin–orbit coupling, which narrows the ground state's gap by 0.23 eV. The chemical potentials are bounded by the crystal's competing phases, calculated in our DFT code with r²SCAN+rVV10 at 0 K. Any lower form of its own formula is ignored. These energies put the crystal 26 meV per atom above its competing phases of other formulas, which is within the functional's error, so it is taken as level with them, which narrows the chemical potentials' range or fixes them.", "p-type limit: −0.29 eV, counted from the valence-band top into the gap, and so inside the band. Only with the Fermi level there would the Te vacancy (2+) and Te on Ba (2+) cost nothing. By HSE06's edges that is too near the edge to tell whether p-type doping is hindered. This is with chemical potentials, counted from the elements at 0 K, of −3.85 eV for Ba, −0.37 eV for Te, −0.94 eV for Se and −1.04 eV for S, in equilibrium with solid BaS from the Materials Project, solid BaSe from the Materials Project and solid BaTe from the Materials Project.", "In that growth, with the Fermi level at the valence-band top, the formation energies, in the order in which the donors would pin it, are 0.58 eV for the Te vacancy (2+), 0.58 eV for Te on Ba (2+), 0.81 eV for the S vacancy (2+), 0.89 eV for the Se vacancy (2+), 3.43 eV for Ba on Te (4+), 4.19 eV for Ba on S (4+), 4.27 eV for Ba on Se (4+), 2.29 eV for Se on Ba (2+), 1.29 eV for Te on Ba (+, spin 1/2), 4.11 eV for Ba on Te (3+, spin 1/2), 2.78 eV for interstitial Ba (2+), 2.96 eV for S on Ba (2+), 4.78 eV for Ba on S (3+, spin 1/2), 4.82 eV for Ba on Se (3+, spin 1/2), 1.87 eV for the S vacancy (+, spin 1/2), 1.94 eV for the Se vacancy (+, spin 1/2), 2.37 eV for Se on Ba (+, spin 1/2), 5.57 eV for Ba on Te (2+, spin 1), 2.91 eV for S on Ba (+, spin 1/2), 6.11 eV for Ba on S (2+, spin 1), 6.12 eV for Ba on Se (2+, spin 1), 4.85 eV for interstitial Ba (+, spin 1/2), 7.75 eV for Ba on Se (+, spin 3/2), 7.77 eV for Ba on Te (+, spin 3/2) and 7.78 eV for Ba on S (+, spin 3/2). Where a defect costs more at a greater charge, by these energies it never takes that charge with the Fermi level in the gap. Around the Te vacancy (2+), its 6 nearest Ba (at first 3.43 to 3.48 Å away) move about 0.2 Å outwards.", "n-type limit: −1.37 eV, counted from the conduction-band bottom into the gap, and so inside the band. Only with the Fermi level there would the Ba vacancy (2−) and Ba on Se (4−) cost nothing. This is with chemical potentials, counted from the elements at 0 K, of −0.40 eV for Ba, −3.82 eV for Te, −4.39 eV for Se and −4.49 eV for S, in equilibrium with solid BaS from the Materials Project, solid BaSe from the Materials Project and solid BaTe from the Materials Project.", "In that growth, with the Fermi level at the conduction-band bottom, the formation energies, in the order in which the acceptors would pin it, are 2.74 eV for the Ba vacancy (2−), 5.47 eV for Ba on Se (4−), 6.44 eV for Ba on S (4−), 5.11 eV for Ba on S (3−, spin 1/2), 5.16 eV for Ba on Se (3−, spin 1/2), 7.53 eV for Te on Ba (4−), 3.87 eV for Ba on S (2−), 3.90 eV for Ba on Se (2−), 7.88 eV for S on Ba (4−), 7.91 eV for Se on Ba (4−), 4.20 eV for interstitial S (2−), 7.03 eV for Te on Ba (3−, spin 1/2), 4.83 eV for interstitial Se (2−), 4.90 eV for Ba on Te (2−), 7.54 eV for Se on Ba (3−, spin 1/2), 7.72 eV for S on Ba (3−, spin 1/2), 5.94 eV for interstitial Te (2−), 6.70 eV for Te on Ba (2−), 7.26 eV for Se on Ba (2−), 3.70 eV for Ba on Se (−, spin 1/2), 7.46 eV for S on Ba (2−), 3.90 eV for Ba on S (−, spin 1/2), 4.74 eV for the Ba vacancy (−, spin 1/2), 4.78 eV for interstitial S (−, spin 1/2), 5.26 eV for interstitial Se (−, spin 1/2), 6.14 eV for interstitial Te (−, spin 1/2), 7.90 eV for Te on Ba (−, spin 1/2), 8.61 eV for Se on Ba (−, spin 1/2) and 8.97 eV for S on Ba (−, spin 1/2). Where a defect costs more at a greater charge, by these energies it never takes that charge with the Fermi level in the gap. Around the Ba vacancy (2−), its 2 nearest S (at first 3.26 Å away) move about 0.25 Å outwards, its nearest Se (at first 3.32 Å away) moves about 0.15 Å outwards, and its 3 nearest Te (at first 3.44 to 3.48 Å away) move about 0.05 Å outwards.", "S on Ba (4+), S on Ba (3+), Se on Ba (4+), Se on Ba (3+), Te on Ba (4+) and Te on Ba (3+) are left out, since each doesn't hold that charge here, and takes electrons from the valence band or from distant atoms. The S vacancy (2−), the S vacancy (−), the Se vacancy (2−), the Se vacancy (−), the Te vacancy (2−), the Te vacancy (−), Ba on Te (4−), Ba on Te (−) and Ba on Te (3−) are left out, since each doesn't hold that charge here, and gives electrons to the conduction band or to distant atoms. Whether a defect holds a charge was tested only in PBEsol or r²SCAN, so a state that is left out might be held with the Fermi level between r²SCAN's band edge and HSE06's. Both limits lie beyond r²SCAN's own band edges, so such a state could pin the Fermi level sooner. A hole or an electron in a wide orbital that is made of a band's own states is taken to move with that band's edge from r²SCAN to HSE06. The formation energies above include that change, which is 0.24 eV for interstitial Ba (+, spin 1/2), 0.24 eV for Ba on Te (+, spin 3/2), 0.28 eV for the Ba vacancy (−, spin 1/2), 0.95 eV for Ba on S (4−), 0.24 eV for Ba on S (−, spin 1/2), 0.71 eV for Ba on S (3−, spin 1/2), 0.71 eV for Ba on Se (3−, spin 1/2) and 0.95 eV for Ba on Te (2−). Far inside a band, a charge state that wasn't calculated can form first. So may one that the defect doesn't hold at the band's edge. Such a limit can therefore be too hopeful, by up to about 1 eV."]}, "run_times": {"this_property": ["Our DFT code, r²SCAN single point, 2 runs (12 atoms): 15 s (3×3×3 k-mesh) and 36 s (100 k-points) on 4 vCPUs (AMD EPYC).", "Our DFT code, r²SCAN single point with band energies, 3 runs (12 atoms, 3×3×3 k-mesh): from 11 s (bands at 47 k-points) to 21 s (bands at 75 k-points) on 16 vCPUs (AMD EPYC), summing to 43 s.", "Our DFT code, HSE06 single point with band energies (12 atoms, 3×3×3 k-mesh, bands at 3 k-points): 3.8 min on 16 vCPUs (Intel Xeon).", "Our DFT code, r²SCAN single point with band energies (12 atoms, 36 k-points, bands at 4 k-points): 29 s on 4 vCPUs (Intel Xeon).", "Our DFT code, r²SCAN DFPT Γ-point phonons, permittivity and Born charges with their ground state (12 atoms, 32 k-points, further k-points of its own for the field's response): 98 s on 16 vCPUs (Intel Xeon).", "pydefect, finite-size charge corrections, 211 runs: 2 to 4 s each on 4 vCPUs, summing to 9.5 min.", "Its runs, timed or not, include those on the perfect crystal, and any on an element, but not those behind its hull of competing phases."]}}